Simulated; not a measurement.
{"formula": "RbK(OH)Br", "space_group": "P2_1/m", "property": "refractive index and optical absorption", "method": {"name": "r²SCAN+rVV10 by independent particles, moved to HSE06's gap, without excitons, local fields, phonons or spin–orbit coupling", "program": "dft", "known_error": "In our tests on 54 crystals with direct gaps over 1.2 eV, it missed the refractive index measured below the gap by 3% on average, while Abbe numbers were about a quarter too high, and absorption near the edge was often only half the measured."}, "notes": ["The remaining notes are on the crystal's structure and ground state.", "The gap in r²SCAN+rVV10 is typically 20 to 30% too narrow, by our tests."], "values": {"refractive_index_at_long_wavelengths": 1.58, "electronic_permittivity": 2.49, "refractive_index_at_589_nm": 1.6, "birefringence_at_long_wavelengths": 0.009, "birefringence_at_589_nm": 0.007, "abbe_number": 44, "onset_of_direct_absorption_at_1_per_μm_eV": 5.25, "onset_above_band_gap_eV": 0.14, "onset_of_direct_absorption_at_10_per_μm_eV": 6.65, "direct_absorption_at_589_nm_per_μm": 0, "efficiency_of_an_ideal_solar_cell_0.5_μm_thick_by_direct_absorption_percent": 0.0}, "structure": {"cell": {"a": 6.77, "b": 4.321, "c": 8.61, "beta": 108.61}, "sites": [["Rb", "2e", 0.2082, 0.25, 0.3859], ["K", "2e", 0.2076, 0.25, 0.9676], ["O", "2e", 0.8126, 0.25, 0.8358], ["H", "2e", 0.6621, 0.25, 0.8003], ["Br", "2e", 0.6723, 0.25, 0.2845]], "relaxed_in": "r²SCAN+rVV10", "starting_structure": "a calculated one from the Open Quantum Materials Database"}, "ground_state": {"method": "r²SCAN+rVV10", "program": "dft", "energy_above_hull_meV_per_atom": 15, "magnetic_order": "none"}, "notes_on_the_results": {"notes": ["Every transition is moved up by 1.01 eV, which makes the least direct gap 5.12 eV, as in HSE06. That is also its band gap.", "The transition across r²SCAN+rVV10's least direct gap, at Γ, is allowed: its Kane energy 2|p|²/m is 1.07 eV, as a mean over polarisations.", "Some polarisation reaches 1 per μm at 5.14 eV, and at 6.30 eV all of them do, a spread of 1.16 eV. The first polarisation lies along b and the last perpendicular to the bc plane, 90° apart.", "Up to 12 eV, the mean ε₂, smoothed by 0.1 eV, has peaks of 3.3 at 8.4 eV and 2.5 at 10.9 eV.", "The onsets share the error of HSE06's gap. In our tests on crystals other than halides to which it gave 4 to 6 eV, HSE06 missed 14 measured band gaps by 0.4 eV on average, nearly always too narrow, and 28 edges of absorption by as much, either way."]}, "run_times": {"this_property": ["HSE06 single point with band energies (10 atoms, 30 k-points, bands at 8 k-points): 7 s on 16 vCPUs (AMD EPYC).", "r²SCAN+rVV10 single point with independent-particle optics (10 atoms, 72 k-points, 77 bands, k·p interpolation between the k-points): 34 s on 4 vCPUs (Intel Xeon).", "r²SCAN+rVV10 single point with independent-particle optics (10 atoms, 72 k-points, 1 k-point for the optics, 23 empty bands): 24 s on 4 vCPUs (Intel Xeon).", "Together these used 5.7 vCPU-minutes."]}}